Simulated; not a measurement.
{"capacitor": "A film of tetragonal (P4mm) BaTiO₃ (001), 17 cation planes thick, ending in BaO, at the polar bulk's lattice, between Ni-ended NiAl(001) electrodes", "model": "It's a periodic stack at 0 K, which starts as one domain with abrupt, coherent interfaces, though the search may move their outermost anions. One slab of the electrode joins the film's top to the next image's bottom, which shorts the capacitor. The cell's area is 15.7 Å², each plane has 1 of the film's cations, and the electrodes are strained onto it. All but three planes at each face of the film move sideways as one, so in its middle the octahedra can't tilt, nor the film polarise in its plane. Each electrode is centred on the fourfold axis of a simple perovskite's cell, and the stack is held to whatever symmetry it has.", "method": "Plane-wave PAW DFT in VASP 6.6.1 at 520 eV, with 6 irreducible k-points, Gaussian smearing of 0.15 eV and no spin. For each face the learned potential PET-MAD proposed structures, from the registries that keep a simple perovskite's fourfold axis, at one orientation of the electrode. Where it found several low ones, they were ranked by three DFT steps each, in a film of 9 cation planes whose middle was held as in the bulk. The whole stack's atoms and its third cell vector were then relaxed in r²SCAN+rVV10, with PET-MAD proposing the steps. Every other method is a single point on that structure. A barrier is the distance from the Fermi level to the film's band edge, extrapolated to its outermost cations along the straight line of the electrostatic potential at its middle's atoms, whose slope is the field. In a polar (001) fluorite that line is fitted with a tail from each face, which falls to 31% a plane, so its field is the one that the middle would have without the faces' distortions. r²SCAN+rVV10's edges are those of a crystal that repeats the film's middle, on a Γ-centred mesh and without spin–orbit coupling. Each other method's edges are those, moved by its difference from r²SCAN+rVV10 in the bulk. r²SCAN+rVV10, PBEsol, LDA and RPBE, whose gaps are too small, are each self-consistent in the whole stack. The values with HSE06's edges keep r²SCAN+rVV10's potential and Fermi level in the stack. The polarisation is the Berry phase of the crystal that repeats the middle, and the displacement field adds the electrons' response to the film's field, by PBEsol's optical permittivity. A layer's offset is null where it lacks a fifth or more of the bulk's anions. A contact is a pair within 1.2 times the sum of its covalent radii, and isn't a bond where anions lie between two metals.", "known_errors": "These ideal interfaces miss our marks against measured ones, which are rough, oxidised and full of defects. Our 52 barriers with HSE06's edges are a mean of 0.6 eV (28%) off, counting three that we couldn't calculate as wholly wrong, and their changes between electrodes 0.47 eV (94%), with 71% of signs right. In GaN the Fermi level always came out too near the valence band, by up to 1.2 eV. In our own tests, HSE06 in the whole stack differed from its edges alone by a mean of 0.15 eV, and by up to 0.7 (25%). An electrode twice as thick moved two stacks' barriers by up to 0.07 eV (3%), and Quantum ESPRESSO matched VASP's PBEsol barriers to a mean of 0.01 eV (under 1%). The barriers' changes on switching also miss our mark. Eight are a mean of 0.7 eV (130%) from measured ones, which is worse than guessing no change. SrRuO₃'s screening length on BaTiO₃ is 2.1 and 3.4 times two measured ones. An electrode twice as thick moved two stacks' changes by 0.05 eV (14 and 10%). Faces of nearly the same energy can have very different barriers, and the search can miss a lower one. Between HfO₂, Hf₀.₅Zr₀.₅O₂ and ZrO₂ on one electrode, beyond the usual shift between those films, 30% of the barriers differed by over 0.25 eV (14% of their mean), and the worst by 2.5 eV, which can reverse the change on switching. So such a difference may come from the face that was found, and not from the film or electrode.", "numerical_checks": "The relaxation took 6 DFT points, and left a largest force of 0.015 eV/Å. A single point with spin ended with moments of up to 0.44 µB, on Ni, and an energy 0.029 eV a cell lower. A finer k-mesh moves PBEsol's barriers by up to 0.015 eV (0.8% of its gap), and the voltage across the film from -0.208 to -0.187 V (by 10%). Spin moves r²SCAN+rVV10's barriers by up to 0.047 eV (2.1% of its gap), and the voltage across the film from -0.228 to -0.265 V (by 16%).", "doubts": ["Some of these results are doubtful; see the notes after them."], "the_film's_bulk": {"lattice": "stress-free", "atoms_in_its_cell": 5, "that_cell's_r²SCAN+rVV10_edges_A": [3.965, 3.965, 4.061], "angles_deg": [90.0, 90.0, 90.0], "gaps_eV": {"r²SCAN+rVV10": 2.23, "PBEsol": 1.83, "LDA": 1.78, "RPBE": 1.91, "TASK": 2.62, "HSE06": 3.33}, "the_polar_phase's_r²SCAN+rVV10_polarisation_across_the_film_uC_per_cm2": 34.4, "its_PBEsol_optical_permittivity": 5.65}, "the_electrodes": {"crystal": "CsCl-type NiAl", "face": "Ni-ended NiAl(001)", "r²SCAN+rVV10_bulk_a_b_c_A": [2.857, 2.857, 2.857], "principal_strains_to_fit_the_film_percent": [-1.8, -1.8], "atomic_planes": 7, "atoms_in_its_first_plane": {"Ni": 2}}, "on_switching": {"about": "The downward state is the upward one inverted. Each electrode keeps one registry in both polarities, but its bonding can change. The effective screening length is ε₀ times the barrier's change over the displacement field's, and is negative where that bonding outweighs the imperfect screening.", "either_electrode": {"electron_barrier_with_the_polarisation_pointing_away_less_towards_it_eV": {"r²SCAN+rVV10": 0.23, "PBEsol": 0.21, "LDA": 0.23, "RPBE": 0.21, "the_methods_agree_in_sign": "yes", "PBEsol_on_a_finer_k-mesh": 0.19, "r²SCAN+rVV10_with_spin": 0.27}, "r²SCAN+rVV10_effective_screening_length_A": 0.032}}, "polarised_upwards": {"outcome": "It stays polar, with 93% of the bulk's polarisation across its middle.", "between_the_outermost_cation_planes_A": 32.26, "barriers_at_the_bottom_and_top_eV": {"HSE06's edges on r²SCAN+rVV10's line-up": {"for_electrons": [1.06, 0.83], "for_holes": [2.27, 2.5]}, "r²SCAN+rVV10": {"for_electrons": [0.67, 0.44], "for_holes": [1.55, 1.78]}, "PBEsol": {"for_electrons": [0.54, 0.34], "for_holes": [1.28, 1.48]}, "LDA": {"for_electrons": [0.49, 0.26], "for_holes": [1.28, 1.51]}, "RPBE": {"for_electrons": [0.59, 0.38], "for_holes": [1.31, 1.52]}, "PBEsol_on_a_finer_k-mesh": {"for_electrons": [0.53, 0.34], "for_holes": [1.29, 1.48]}, "r²SCAN+rVV10_with_spin": {"for_electrons": [0.71, 0.45], "for_holes": [1.51, 1.77]}}, "upward_field_in_the_film_MV_per_cm": {"r²SCAN+rVV10": -0.7, "PBEsol": -0.6, "LDA": -0.7, "RPBE": -0.6}, "r²SCAN+rVV10_in_the_middle": {"upward_polarisation_of_its_structure_at_no_field_uC_per_cm2": 31.9, "upward_displacement_field_uC_per_cm2": 31.6, "strain_across_the_film_percent": -0.2}, "r²SCAN+rVV10_cation_planes_from_the_bottom": {"height_A": [0.0, 1.92, 3.92, 5.99, 7.96, 10.05, 12.01, 14.1, 16.06, 18.15, 20.11, 22.21, 24.17, 26.26, 28.22, 30.34, 32.26], "cations'_offset_above_their_layer's_anions_A": [0.28, 0.09, 0.14, 0.13, 0.12, 0.13, 0.11, 0.13, 0.11, 0.13, 0.11, 0.13, 0.11, 0.13, 0.12, 0.13, 0.11], "that_offset_in_the_bulk_A": [0.13, 0.14, 0.13, 0.14, 0.13, 0.14, 0.13, 0.14, 0.13, 0.14, 0.13, 0.14, 0.13, 0.14, 0.13, 0.14, 0.13], "states_at_the_Fermi_level_per_eV_and_cation": [0.052, 0.039, 0.00087, 0.0027, 2.8e-05, 0.00021, 1.9e-06, 2.1e-05, 1.8e-07, 1e-05, 1.8e-07, 8e-05, 3.8e-06, 0.0011, 0.0003, 0.016, 0.036], "cations'_mean_Bader_charge_e": [1.46, 2.28, 1.56, 2.29, 1.56, 2.29, 1.56, 2.29, 1.56, 2.29, 1.56, 2.29, 1.56, 2.29, 1.56, 2.27, 1.5]}, "r²SCAN+rVV10_interfaces": {"bottom": {"outermost_cations_to_the_electrode's_first_plane_A": 2.42, "that_plane's_buckling_A": 0.38, "outermost_non-metals'_heights_beyond_those_cations_A": {"O": [0.28]}, "contacts_from_the_film_to_the_electrode": [{"pair": "O–Ni", "per_nm2": 6.4, "shortest_and_mean_A": [1.94, 1.94]}, {"pair": "Ba–Ni", "per_nm2": 31.8, "shortest_and_mean_A": [2.61, 3.39]}], "Bader_charge_of_the_electrode's_nearer_half_e_per_nm2": 0.86, "outermost_non-metals'_mean_Bader_charges_e": {"O": -1.29}, "search": "PET-MAD relaxed 4 structures, and DFT tried 2. In J/m² over the chosen one, as the mean of both polarities, they had 0.00, 0.53 in r²SCAN+rVV10, roughly, and 0.00, 0.30 on PET-MAD."}, "top": {"outermost_cations_to_the_electrode's_first_plane_A": 2.87, "that_plane's_buckling_A": 0.14, "outermost_non-metals'_heights_beyond_those_cations_A": {"O": [-0.11]}, "contacts_from_the_film_to_the_electrode": [{"pair": "Ba–Ni", "per_nm2": 31.8, "shortest_and_mean_A": [2.94, 3.76]}], "Bader_charge_of_the_electrode's_nearer_half_e_per_nm2": -1.2, "outermost_non-metals'_mean_Bader_charges_e": {"O": -1.25}, "search": "PET-MAD relaxed 4 structures, and DFT tried 2. In J/m² over the chosen one, as the mean of both polarities, they had 0.00, 0.53 in r²SCAN+rVV10, roughly, and 0.00, 0.30 on PET-MAD."}}, "r²SCAN+rVV10_structure": {"formula": "Ba9O25Ti8Ni8Al6", "cell_A": [[3.965, 0.0, 0.0], [0.0, 3.965, 0.0], [0.0, 0.0, 46.203]], "atoms_x_y_z_A": "Ni 3.97 3.97 -5.31; Ni 1.98 1.98 -5.27; Al 1.98 3.97 -3.80; Al 3.97 1.98 -3.80; Ni 3.97 3.97 -2.61; Ni 1.98 1.98 -2.23; O 1.98 1.98 -0.28; Ba 3.97 3.97 0.00; O 1.98 3.97 1.83; O 3.97 1.98 1.83; Ti 1.98 1.98 1.92; O 1.98 1.98 3.78; Ba 3.97 3.97 3.92; O 1.98 3.97 5.87; O 3.97 1.98 5.87; Ti 1.98 1.98 5.99; O 1.98 1.98 7.84; Ba 3.97 3.97 7.96; O 1.98 3.97 9.92; O 3.97 1.98 9.92; Ti 1.98 1.98 10.05; O 1.98 1.98 11.89; Ba 3.97 3.97 12.01; O 1.98 3.97 13.97; O 3.97 1.98 13.97; Ti 1.98 1.98 14.10; O 1.98 1.98 15.95; Ba 3.97 3.97 16.06; O 1.98 3.97 18.02; O 3.97 1.98 18.02; Ti 1.98 1.98 18.15; O 1.98 1.98 20.00; Ba 3.97 3.97 20.11; O 1.98 3.97 22.08; O 3.97 1.98 22.08; Ti 1.98 1.98 22.21; O 1.98 1.98 24.05; Ba 3.97 3.97 24.17; O 1.98 3.97 26.13; O 3.97 1.98 26.13; Ti 1.98 1.98 26.26; O 1.98 1.98 28.10; Ba 3.97 3.97 28.22; O 1.98 3.97 30.21; O 3.97 1.98 30.21; Ti 1.98 1.98 30.34; O 1.98 1.98 32.15; Ba 3.97 3.97 32.26; Ni 1.98 1.98 35.06; Ni 3.97 3.97 35.20; Al 1.98 3.97 36.47; Al 3.97 1.98 36.47; Ni 3.97 3.97 38.01; Ni 1.98 1.98 38.01; Al 1.98 3.97 39.46; Al 3.97 1.98 39.46"}}, "notes_on_the_results": {"doubts": ["In this stack, in LDA a band edge at a face is within 0.3 eV of the Fermi level or past it, which may pin that method there."]}, "run_times": ["r²SCAN+rVV10 relaxation of the film's bulk crystal in VASP (5 atoms): 494 s on 32 vCPUs (AMD EPYC).", "r²SCAN+rVV10, PBEsol, LDA, RPBE, TASK band edges of the film's bulk crystal in VASP (5 atoms): 51 s on 32 vCPUs (AMD EPYC).", "HSE06 band edges of the film's bulk crystal in VASP (5 atoms): 881 s on 32 vCPUs (AMD EPYC).", "r²SCAN+rVV10 Berry phases and PBEsol optical permittivity of the film's bulk crystal in VASP (5 atoms): 1,003 s on 32 vCPUs (AMD EPYC).", "r²SCAN+rVV10 relaxation of an electrode's bulk crystal in VASP (2 atoms): 205 s on 16 vCPUs (AMD EPYC).", "search for an interface's structure with the learned potential PET-MAD, 2 runs (31 atoms): 25 s each on 8 vCPUs (Intel Xeon).", "first relaxation of a capacitor with the learned potential PET-MAD, 3 runs (36 to 56 atoms): 13 to 15 s each on 8 vCPUs (AMD EPYC, Intel Xeon).", "r²SCAN+rVV10 relaxation of a capacitor in VASP, with steps from PET-MAD, 3 runs (36 to 56 atoms): 361 to 1,528 s each on 32 vCPUs (AMD EPYC).", "r²SCAN+rVV10 single point of a capacitor in VASP, with Bader charges by critic2 (56 atoms): 728 s on 32 vCPUs (AMD EPYC).", "PBEsol, LDA, RPBE single points of a capacitor in VASP (56 atoms): 613 s on 32 vCPUs (AMD EPYC).", "PBEsol single point of a capacitor in VASP (56 atoms): 258 s on 32 vCPUs (AMD EPYC).", "r²SCAN+rVV10 single point of a capacitor with spin in VASP (56 atoms): 972 s on 32 vCPUs (AMD EPYC).", "single points of a capacitor in VASP, with no result: 507 s on 32 vCPUs (AMD EPYC).", "r²SCAN+rVV10 band edges and Berry phase of a crystal that repeats the film's middle in VASP (5 atoms): 134 s on 32 vCPUs (AMD EPYC)."]}